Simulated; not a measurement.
{"formula": "MgRhIr2B", "space_group": "P4/mmm", "property": "optical response and colour of a metal", "method": {"name": "r²SCAN", "program": "dft", "known_error": "In our tests on 21 metals, its reflectance near 633 nm missed the measured one by 4 percentage points in the median, but by 19 to 28 in copper, TiN and AuAl₂, and in an earlier test by 38 in VN."}, "notes": ["The spectrum is that of independent particles, without local fields or spin–orbit coupling. The free electrons' damping isn't calculated, but taken as 0.1 eV. The transitions between bands are smeared by 0.1 eV, and their lifetimes, which would smooth peaks and dips, are left out.", "A reflectance is a flat surface's at normal incidence, and the colour is that of its mirror reflection in daylight. They and ε are means over polarisations. The film is free-standing and has that mean ε, and the sunlight is AM1.5G. The sphere is far smaller than the wavelength, and a value for a range is a mean over photon energy.", "The lowest plasmon is taken as the first energy at which ε₁ rises through zero with an ε₂ under 2, or under 5 if that zero is sharp. The strongest peak of energy loss can lie far higher. Over 8 eV ε₁ often grazes zero, so the plasmon can be many eV wide, and another zero could have counted. Its energy hasn't been tested against measurement."], "structure": {"cell": {"a": 4.082, "c": 4.078}, "sites": [["Mg", "1a", 0, 0, 0], ["Rh", "1c", 0.5, 0.5, 0], ["Ir", "2e", 0, 0.5, 0.5], ["B", "1d", 0.5, 0.5, 0.5]], "relaxed_in": "r²SCAN", "starting_structure": "a calculated one from the Alexandria database"}, "values": {"unscreened_plasma_energy_of_free_electrons_eV": 4.66, "least_unscreened_plasma_energy_over_polarisations_eV": 4.61, "polarisation_of_plasmon_and_onset": "none, as they are those of the mean ε", "lowest_plasmon_eV": 16.16, "interband_onset_eV": null, "reflectance_percent": {"450 nm": 55, "550 nm": 56, "633 nm": 53, "650 nm": 53}, "permittivity_at_633_nm": {"ε1": 8.9, "ε2": 25}, "interband_ε2": {"0.5 eV": 25, "0.75 eV": 24, "1 eV": 25, "1.25 eV": 16, "1.5 eV": 16, "2 eV": 25, "3 eV": 16, "5 eV": 6.0}, "colour_CIELAB": {"L*": 79, "a*": -2, "b*": 0, "C*": 2}, "sunlight_absorbed_by_an_opaque_piece_percent": 45, "daylight_through_a_10_nm_film_percent": 18, "width_of_hyperbolic_range_eV": 0.0, "absorption_of_a_small_sphere_in_water_um2_per_um3": {"400 to 700 nm": 12, "700 to 1350 nm": 5.7}, "mean_interband_ε2_from_800_to_2500_nm": 21}, "ground_state": {"method": "r²SCAN", "program": "dft", "energy_above_hull_meV_per_atom": 85, "magnetic_order": "none"}, "notes_on_the_results": {"notes": ["The free electrons' plasma energy is 4.66 eV (4.6 across c and 4.8 along c). The mean ε₁ first rises through zero at 1.24 eV, but with an ε₂ of 18 that is too damped to count as a plasmon. The lowest zero that is sharp, or has little loss, is the plasmon at 16.16 eV.", "Up to 8 eV, the mean ε₂ of the transitions between bands has local peaks of 26 at 2.1 eV and 6.6 at 6.6 eV. It is already over 1 at 0.3 eV, the lowest energy that is looked at, so no onset is given. A clear window, in which it stays under 1 just above the plasmon, is looked for only where the plasmon lies under 5 eV.", "At 633 nm, depending on the polarisation, it reflects 51% across c and 58% along c, a contrast of 7 points.", "Between 0.5 and 5 eV, a small sphere of it in water absorbs with its most prominent peak at 1.30 eV, where its cross-section for each volume is 7.6 μm² per μm³ and ε is 3.0 + 14i for the polarisation that absorbs most. By 5 eV that cross-section has risen further, to 63. The sphere's plasmon needs ε₁ near −3.5 and a small ε₂.", "From 2.06 eV to 2.68 eV, ε₁ is negative for one polarisation and positive for another, and that is the widest of several such stretches. But to count as hyperbolic it has to be larger in size than ε₂ in both, and no such range is 0.05 eV wide. Within that stretch it comes nearest at 2.26 eV, where ε is 5.7 + 24i across c and −6.0 + 25i along c."]}, "run_times": {"this_property": ["r²SCAN single point with independent-particle optics (5 atoms, 864 k-points, 70 bands, k·p interpolation between the k-points): 35 s on 4 vCPUs (AMD EPYC)."]}}